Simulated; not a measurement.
{"formula": "LiGaS2", "space_group": "Pna2_1", "property": "a U for most anions' p and metals' d shells, and the gap", "method": {"name": "ACBN0, starting from the crystal as relaxed in r²SCAN", "program": "Octopus 16.4; Quantum ESPRESSO 7.5", "run_in": "PBEsol+U by ACBN0", "as_run": ["Octopus calculated a U, less its J, for each shell below, from its own orbitals and occupations by ACBN0, self-consistently in PBEsol, without spin or spin–orbit coupling and with no atom moved."], "by_quantity": ["band gap: PBEsol with ACBN0's U's"], "in_general": "ACBN0 gives most anions' p shells and most metals' filled or filling d shells a U, from their Hartree–Fock energy, self-consistently in PBEsol without spin–orbit coupling. Its orbitals aren't orthogonalised, which can change gaps by 1 eV. A magnet starts from its ground state's order, and its orbitals' states aren't searched. On 67 crystals, four magnetic, our tests missed measured gaps by 0.5 eV on average, and by up to 2.4. Octopus calculates the U's and the bands, and Quantum ESPRESSO checks the gap with the same U's. Our own scripts read the gaps from them."}, "notes": ["Octopus calculated a U, less its J, for each shell below, from its own orbitals and occupations by ACBN0, self-consistently in PBEsol, without spin or spin–orbit coupling and with no atom moved.", "The band edges were sought on the k-mesh, and at the ground state's own edges and nearest valleys."], "structure": {"cell": {"a": 6.532, "b": 7.87, "c": 6.244}, "sites": [["Li", "4a", 0.0854, 0.1224, 0], ["Ga", "4a", 0.0734, 0.626, 0.0037], ["S", "4a", 0.0663, 0.6163, 0.3699], ["S", "4a", 0.0944, 0.1363, 0.3892]], "relaxed_in": "r²SCAN", "starting_structure": "a measured one from the Crystallography Open Database"}, "values": {"band_gap_by_ACBN0_in_eV": 4.35, "mean_U_of_the_most_electronegative_anion's_p_shell_by_ACBN0_in_eV": 5.3}, "notes_on_the_results": {"notes": ["Hubbard U: Ga 3d 19.86, S1 3p 5.29 and S2 3p 5.35 eV. No other shell gets one. A state counts towards a U by its share on that shell, so the U is smaller, often by half, where the shell's band mixes with another.", "Band gap: those U's give 4.35 eV (Quantum ESPRESSO, which checks it, gives 4.40 eV). It is direct. In plain PBEsol, on the same structure, the gap is 3.00 eV."]}, "run_times": {"this_calculation": ["Octopus, PBEsol ACBN0 self-consistent DFT+U ground state with a second run without U (16 atoms, 16 k-points, 38×40×46 real-space grid): 27 min on 16 vCPUs (AMD EPYC)."]}}